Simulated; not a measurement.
{"formula": "Cs6H4S", "space_group": "Cmcm", "property": "electric field gradients and quadrupole couplings", "method": {"name": "r²SCAN+rVV10", "program": "dft", "known_error": "In our tests on 74 crystals, 83 quadrupole couplings of various elements lay typically 10% from the measured ones, and within 25% four times in five, though small ones can be far off."}, "notes": ["The gradients are for atoms at rest. Vzz is the tensor's principal value of largest size. A coupling is the size of eQVzz/h, for the isotope's tabulated quadrupole moment Q (Stone, IAEA, INDC(NDS)-0833, 2021). A site's number counts its element's sites in the structure's order.", "Our tests had no ²H.", "The remaining notes are on the crystal's structure and ground state.", "The gap in r²SCAN+rVV10 is typically 20 to 30% too narrow, by our tests."], "caution": "Some of these results are doubtful; see the notes after them.", "values": {"sites": {"Cs1": {"Vzz_1e21_V_per_m2": 4.84, "asymmetry": 0.68, "isotope": "133Cs", "quadrupole_coupling_size_MHz": 0.401, "highest_NQR_line_MHz": 0.082}, "Cs2": {"Vzz_1e21_V_per_m2": 5.8, "asymmetry": 0.32, "isotope": "133Cs", "quadrupole_coupling_size_MHz": 0.481, "highest_NQR_line_MHz": 0.102}, "Cs3": {"Vzz_1e21_V_per_m2": 3.34, "asymmetry": 0.8, "isotope": "133Cs", "quadrupole_coupling_size_MHz": 0.277, "highest_NQR_line_MHz": 0.055}, "Cs4": {"Vzz_1e21_V_per_m2": 11.4, "asymmetry": 0.01, "isotope": "133Cs", "quadrupole_coupling_size_MHz": 0.944, "highest_NQR_line_MHz": 0.202}, "H1": {"Vzz_1e21_V_per_m2": 0.028, "asymmetry": 0.64, "isotope": "2H", "quadrupole_coupling_size_MHz": 0.0019, "highest_NQR_line_MHz": 0.0017}, "H2": {"Vzz_1e21_V_per_m2": 0.02, "asymmetry": 0.82, "isotope": "2H", "quadrupole_coupling_size_MHz": 0.0014, "highest_NQR_line_MHz": 0.0013}, "S": {"Vzz_1e21_V_per_m2": -2.55, "asymmetry": 0.04, "Vzz_axis": "along a", "isotope": "33S", "quadrupole_coupling_size_MHz": 4.29, "highest_NQR_line_MHz": 2.14}}}, "structure": {"cell": {"a": 4.624, "b": 14.401, "c": 22.215}, "sites": [["Cs", "4a", 0, 0, 0], ["Cs", "4c", 0, 0.1723, 0.25], ["Cs", "8f", 0, 0.2674, 0.5897], ["Cs", "8f", 0, 0.4512, 0.1606], ["H", "8f", 0, 0.0945, 0.1239], ["H", "8f", 0, 0.361, 0.0386], ["S", "4c", 0, 0.8384, 0.25]], "relaxed_in": "r²SCAN+rVV10", "starting_structure": "a calculated one from the Alexandria database"}, "ground_state": {"method": "r²SCAN+rVV10", "program": "dft", "energy_above_hull_meV_per_atom": 24, "magnetic_order": "none"}, "notes_on_the_results": {"notes": ["By Löwdin's projections, S's p orbital along the axis of Vzz holds 1.60 electrons, and the two across it 1.59 each on average. These counts move charge from anions to cations, so they compare only between sites with like neighbours, and to about 0.03 electron. In our tests an imbalance of under 0.2 electron followed the gradient poorly.", "Where the asymmetry is near 1, Vzz's sign and axis say little."]}, "run_times": {"this_property": ["r²SCAN+rVV10 single point with electric field gradients (22 atoms, 54 k-points): 10 s on 16 vCPUs (AMD EPYC).", "r²SCAN+rVV10 single point (22 atoms, 54 k-points): 22 s on 16 vCPUs (AMD EPYC).", "Together these used 8.5 vCPU-minutes."]}}